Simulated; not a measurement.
{"formula": "SrSnF4", "space_group": "P4/mmm", "property": "relaxed structure and formation energy", "method": {"name": "r²SCAN", "program": "dft", "known_error": "On oxides and halides in our tests, it missed measured formation enthalpies by 0.07 eV per atom and volumes by 1% on average. Its competing phases and elements may have used any of our builds. Put on one zero, their energies agreed within 0.13 meV per atom in nine of ten, but about one magnetic run in fifty ended in another state."}, "notes": ["A learned potential took the relaxation's first steps, and DFT finished it. No distortion of lower symmetry was looked for, except any that an order of spins or orbitals brings, so the crystal may be unstable against one.", "The values with spin–orbit coupling rest on a further run, with no atom moved. All the others leave it out.", "The hull is built from a list of measured and predicted phases of these elements, in the same method. Most of those were relaxed by a learned potential and then loosely by DFT, which in a few left the potential's cell as it was.", "The formation energy is relative to fcc Sr (ferromagnetic in r²SCAN, unlike the real metal; the moments lower that metal by about 8 meV per Sr atom), grey Sn and F₂ molecules.", "The gap of a halide in r²SCAN is typically 25 to 35% too narrow, by our tests."], "structure": {"cell": {"a": 4.107, "c": 5.799}, "sites": [["Sr", "1a", 0, 0, 0], ["Sn", "1d", 0.5, 0.5, 0.5], ["F", "4i", 0, 0.5, 0.2484]], "relaxed_in": "r²SCAN", "before_relaxation": {"source": "a calculated one from the Alexandria database", "space_group": "P4/mmm", "cell": {"a": 4.156, "c": 5.86}, "sites": [["Sr", "1a", 0, 0, 0], ["Sn", "1d", 0.5, 0.5, 0.5], ["F", "4i", 0, 0.5, 0.2484]]}}, "values": {"formation_energy_eV_per_atom": -3.254, "energy_above_hull_meV_per_atom": 80, "cohesive_energy_eV_per_atom": 4.68, "band_gap_eV": 3.33, "gap_is_direct": false, "least_direct_gap_eV": 4.47, "density_g_per_cm3": 4.79, "volume_Å3_per_atom": 16.3, "magnetic_order": "none", "formation_energy_with_spin_orbit_eV_per_atom": -3.248, "band_gap_with_spin_orbit_eV": 3.3, "least_direct_gap_with_spin_orbit_eV": 4.44, "dimensions_of_bonding": 3, "is_polar": false, "nearest_neighbours_Å": {"Sr–F": 2.51, "Sn–F": 2.52}, "neighbours": {"Sr": "8 F at 2.51 Å [SrF₈ cube]", "Sn": "8 F at 2.52 Å [SnF₈ cube]", "F": "2 Sr at 2.51 Å and 2 Sn at 2.52 Å"}, "lowest_mixture_of_other_formulas": [{"formula": "SrSn2F6", "space_group": "P-1", "share_of_atoms": 0.75, "formation_energy_eV_per_atom": -3.033, "structure_is_by_analogy": true}, {"formula": "SrF2", "space_group": "Fm-3m", "share_of_atoms": 0.25, "formation_energy_eV_per_atom": -4.24, "structure_is_from": "the Materials Project"}], "energy_above_that_mixture_meV_per_atom": 80}, "notes_on_the_results": {"notes": ["Through its 8 F, Sr shares edges with 4 Sr and 8 Sn. Through its 8 F, Sn shares edges with 8 Sr and 4 Sn.", "Another structure of this formula, one built by analogy with a form of BaSnF₄, in space group P4/nmm, lies 53 meV per atom below the crystal. That structure has a formation energy of −3.308 eV per atom and 15.9 Å³ per atom, and is listed with 12 atoms in its primitive cell. On its own mesh of k-points, that structure's gap is 3.9 eV in r²SCAN.", "The relaxed crystal is itself among the listed phases, one from Alexandria.", "No moments survive from a start with parallel spins.", "The band gap is indirect, from A to Z. The least direct gap lies at Z."]}, "run_times": {"relaxation_and_ground_state": ["The learned potential PET-MAD, first guess at the structure, which DFT may not use (6 atoms): 11 s on 4 vCPUs (AMD EPYC).", "r²SCAN single point, 2 runs (6 atoms): 5 s (96 k-points, spin-polarised) and 5 s (64 k-points) on 4 vCPUs (AMD EPYC).", "r²SCAN relaxation, 2 runs (6 atoms): 8 s (96 k-points, 6 steps) and 9 s (392 k-points, 2 steps) on 4 vCPUs (AMD EPYC).", "r²SCAN single point with band energies, 3 runs (6 atoms, 96 k-points): from 5 s (bands at 6 k-points) to 8 s (bands at 79 k-points) on 4 vCPUs (AMD EPYC), summing to 19 s.", "r²SCAN+SOC single point with band energies (6 atoms, 64 k-points, bands at 11 k-points): 8 s on 4 vCPUs (AMD EPYC).", "Together these used 4.3 vCPU-minutes."]}}